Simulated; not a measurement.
{"formula": "Ca2SnS", "space_group": "R-3m", "property": "optical response and colour of a metal", "method": {"name": "r²SCAN+rVV10", "program": "dft", "known_error": "In our tests on 21 metals, its reflectance near 633 nm missed the measured one by 4 percentage points in the median, but by 19 to 28 in copper, TiN and AuAl₂, and in an earlier test by 38 in VN."}, "notes": ["The spectrum is that of independent particles, without local fields or spin–orbit coupling. The free electrons' damping isn't calculated, but taken as 0.1 eV. The transitions between bands are smeared by 0.1 eV, and their lifetimes, which would smooth peaks and dips, are left out.", "The lowest plasmon is taken as the first energy at which ε₁ rises through zero with an ε₂ under 2, or under 5 if that zero is sharp. The strongest peak of energy loss can lie far higher."], "structure": {"cell": {"a": 3.904, "c": 24.32}, "sites": [["Ca", "6c", 0, 0, 0.235], ["Sn", "3a", 0, 0, 0], ["S", "3b", 0, 0, 0.5]], "relaxed_in": "r²SCAN+rVV10", "starting_structure": "a calculated one from the Alexandria database"}, "values": {"unscreened_plasma_energy_of_free_electrons_eV": 4.26, "least_unscreened_plasma_energy_over_polarisations_eV": 0.3, "polarisation_of_plasmon_and_onset": "across c", "lowest_plasmon_eV": 1.26, "interband_onset_eV": 1.18, "width_of_clear_window_above_plasmon_eV": 0.0, "reflectance_percent": {"450 nm": 36, "550 nm": 45, "633 nm": 51, "650 nm": 52}, "permittivity_at_633_nm": {"ε1": -0.29, "ε2": 5.7}, "interband_ε2": {"0.5 eV": 0.0, "0.75 eV": 0.02, "1 eV": 0.37, "1.25 eV": 1.6, "1.5 eV": 14, "2 eV": 5.3, "3 eV": 4.9, "5 eV": 5.1}, "plasmonic_quality_−ε1/ε2_at_633_nm": 0.05, "colour_CIELAB": {"L*": 73, "a*": 0, "b*": 12, "C*": 12}, "sunlight_absorbed_by_an_opaque_piece_percent": 51, "daylight_through_a_10_nm_film_percent": 51, "width_of_hyperbolic_range_eV": 0.91, "absorption_of_a_small_sphere_in_water_um2_per_um3": {"400 to 700 nm": 33, "700 to 1350 nm": 8.2}, "mean_interband_ε2_from_800_to_2500_nm": 2.6}, "ground_state": {"method": "r²SCAN+rVV10", "program": "dft", "energy_above_hull_meV_per_atom": 127, "magnetic_order": "none"}, "notes_on_the_results": {"notes": ["A reflectance is a flat surface's at normal incidence, and the colour is that of its mirror reflection in daylight. They and ε are means over polarisations. The film is free-standing, and the sunlight is AM1.5G. The sphere is far smaller than the wavelength, and a value for a range is a mean over photon energy.", "The crystal is so anisotropic that the film is calculated from the whole tensor of ε, and not from its mean. The film's value is the daylight that passes through flat grains which are much wider than the wavelength, averaged over all their orientations, for unpolarised light that falls face on. A single crystal 10 nm thick would pass 45 to 59%, depending on its orientation. A film whose grains are far smaller than its thickness would pass 51%, by Bruggeman's effective medium. We haven't tested either model of the grains against a measured film, and grains of a size between them can give a value outside both.", "The free electrons' plasma energy is 4.26 eV (5.2 across c and 0.3 along c). The plasmon is given for light polarised across c, where the crystal conducts best. With the transitions between bands, the lowest plasmon lies at 1.26 eV, where that polarisation's ε₁ rises through zero and ε₂, with the free electrons' part, is 3.8. With such a loss a zero counts only if its width is under a fifth of its energy, and this one's width is 0.12 eV, which depends on the assumed damping. By axis, the lowest plasmons are: 1.26 eV across c and none under 8 eV (a zero at 4.62 eV is too damped) along c.", "Up to 8 eV, the mean ε₂ of the transitions between bands has local peaks of 14 at 1.6 eV, 6.8 at 4.2 eV and 6.6 at 5.3 eV. For light polarised across c, the ε₂ of the transitions between bands first reaches 1 at 1.18 eV. It is over 1 at the plasmon, so no clear window, in which it would stay under 1, opens there.", "At 633 nm, by axis, ε is −5.8 + 6.4i across c and 11 + 4.3i along c. Depending on the polarisation, it reflects 60% across c and 31% along c, a contrast of 30 points by the unrounded values.", "Between 0.5 and 5 eV, a small sphere of it in water absorbs with its most prominent peak at 1.20 eV, where its cross-section for each volume is 31 μm² per μm³ and ε is −3.8 + 2.7i for the polarisation that absorbs most. By 5 eV that cross-section has risen further, to 44. The sphere's plasmon needs ε₁ near −3.5 and a small ε₂.", "From 0.3 eV, the lowest energy that is looked at, to 1.21 eV the crystal is hyperbolic: ε₁ is negative for one polarisation and positive for another, and in both larger in size than ε₂. The loss matters least at 0.80 eV, where ε is −32 + 5.3i across c and 9.8 + 0.04i along c. Its upper end is set by the negative ε₁, and just beyond it ε is −2.6 + 3.0i across c."]}, "run_times": {"this_property": ["r²SCAN+rVV10 single point with independent-particle optics (4 atoms, 722 k-points, 361-point k-mesh for the optics, 61 bands, k·p interpolation between the k-points): 33 s on 4 vCPUs (AMD EPYC)."]}}